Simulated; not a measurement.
{"formula": "Mg6CuSi", "space_group": "Amm2", "property": "Bader charges", "method": {"name": "r²SCAN, with Bader's analysis of the density", "program": "our DFT code", "known_error": "In our tests on over 100 crystals, our DFT code's and VASP's mean charges of an element differed by 0.01 e in the median, and by about 0.3 e at most, in perchlorates, where our DFT code's match a calculation with all the electrons."}, "notes": ["Sites are numbered by element in the order of the structure's list, and are given only where an element's atoms differ by 0.05 e or more.", "A Bader charge is not an oxidation state: in a salt it's usually smaller, and in an alloy it also counts how the atoms share the space.", "Our own script averages the atoms' charges, and gives any maximum of the density on a bond between two like atoms of a non-metal or metalloid to those atoms.", "Electrons between the atoms, as in an electride, count as an atom's unless the density has a maximum there."], "structure": {"cell": {"a": 4.234, "b": 7.757, "c": 9.508}, "sites": [["Mg", "2a", 0, 0, 0], ["Mg", "2b", 0.5, 0, 0.2271], ["Mg", "4d", 0, 0.2081, 0.7303], ["Mg", "4e", 0.5, 0.1999, 0.4927], ["Cu", "2a", 0, 0, 0.4096], ["Si", "2b", 0.5, 0, 0.8036]], "relaxed_in": "r²SCAN", "starting_structure": "a calculated one from the Alexandria database"}, "values": {"mean_charges_e": {"Mg": 1.0, "Cu": -2.93, "Si": -3.06}, "charges_of_unlike_sites_e": {"Mg1": 1.26, "Mg2": 0.61, "Mg3": 0.74, "Mg4": 1.32}, "mean_basin_volumes_Å3": {"Mg": 11.9, "Cu": 40.3, "Si": 44.2}}, "ground_state": {"method": "r²SCAN", "program": "our DFT code", "energy_above_hull_meV_per_atom": 124, "magnetic_order": "none"}, "run_times": {"this_property": ["Our DFT code, r²SCAN single point with Bader charges (8 atoms, 576 k-points): 61 s on 4 vCPUs (Intel Xeon)."]}}